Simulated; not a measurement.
{"formula": "LaPdCu4", "space_group": "F-43m", "property": "electric field gradients and quadrupole couplings", "method": {"name": "r²SCAN", "program": "dft", "known_error": "In our tests on 74 crystals, 83 quadrupole couplings of various elements lay typically 10% from the measured ones, and within 25% four times in five, though small ones can be far off."}, "notes": ["The gradients are for atoms at rest. Vzz is the tensor's principal value of largest size. A coupling is the size of eQVzz/h, for the isotope's tabulated quadrupole moment Q (Stone, IAEA, INDC(NDS)-0833, 2021)."], "caution": "The crystal's structure or ground state is in some doubt; see the notes after the results.", "structure": {"cell": {"a": 7.173}, "sites": [["La", "4a", 0, 0, 0], ["Pd", "4c", 0.25, 0.25, 0.25], ["Cu", "16e", 0.6232, 0.6232, 0.6232]], "relaxed_in": "r²SCAN", "starting_structure": "a calculated one from the Alexandria database"}, "values": {"sites": {"La": {"Vzz_1e21_V_per_m2": 0.0}, "Pd": {"Vzz_1e21_V_per_m2": 0.0}, "Cu": {"Vzz_1e21_V_per_m2": -3.62, "asymmetry": 0.0, "Vzz_axis": "along ⟨111⟩", "isotope": "63Cu", "quadrupole_coupling_size_MHz": 19.3, "highest_NQR_line_MHz": 9.63}}}, "ground_state": {"method": "r²SCAN", "program": "dft", "energy_above_hull_meV_per_atom": 57, "magnetic_order": "none"}, "notes_on_the_results": {"notes": ["Among the atoms of Cu, Vzz lies along 4 different directions.", "By Löwdin's projections, Cu's d orbitals hold 9.74 electrons, and dxy + dx²−y² − (dxz + dyz)/2 − dz² is +0.01, with z along the axis of Vzz. These counts move charge from anions to cations, so they compare only between sites with like neighbours, and to about 0.03 electron. A positive imbalance makes Vzz more positive, but uneven p orbitals, which aren't counted, often outweigh it.", "The remaining notes are on the crystal's structure and ground state.", "The crystal lies 57 meV per atom above another structure of this formula, one from our own calculations in space group Cmmm."]}, "run_times": {"this_property": ["r²SCAN single point with electric field gradients, 2 runs (6 atoms): 26 s (2,000 k-points) and 44 s (16×16×16 k-mesh) on 4 vCPUs (Intel Xeon).", "r²SCAN single point (6 atoms, 1,024 k-points): 16 s on 4 vCPUs (Intel Xeon).", "Together these used 5.7 vCPU-minutes."]}}